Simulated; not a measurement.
{"property": "core-level binding energies and their shifts (XPS)", "surface": "TiN(111), with a full layer of NH in the places of the next N", "species": "What this step leaves on the surface.", "step": "First ligand exchange, on TiN(111), with a full layer of NH in the places of the next N: Ta(NMe₂)₅ binds at N–H and loses NMe₂ as HNMe₂", "equation": "N–H* + Ta(NMe₂)₅ → N–Ta(NMe₂)₄* + HNMe₂", "notation": "A star marks what is bound to the surface. NMe₂ is dimethylamido.", "molecules": ["Ta(NMe₂)₅, pentakis(dimethylamido)tantalum (PDMAT)", "HNMe₂, dimethylamine"], "structure_from": "r²SCAN+rVV10 in our DFT code relaxed it, after a search with a learned potential. In that functional the step's energy is -0.61 eV, where a negative one is downhill. That doesn't show that the step occurs, and the product may have lower forms.", "series": ["Core levels after a step on several surfaces: Ta(NMe₂)₅ binds at X–H and loses NMe₂ as HNMe₂, changing the surface"], "slab": "The slab was cut from the bulk crystal, with 7 atomic layers, of which 4 are Ti. The lowest 3 are held at the bulk's places. A held layer of O covers its back. Here its cell has 48 Ti, 52 N, 12 O, 35 H, Ta and 8 C in all, on 0.93 nm², which makes 1.08 of the added species per nm². The full, ordered layer is an idealised ending.", "definition": "A binding energy is the energy that takes one electron out of that atom's core shell, with the other electrons relaxed and the nuclei held, as in the main line of an X-ray photoelectron spectrum (XPS). It counts from the Fermi level. For a shift from a gas, the clean face's work function is added. A shift is this line less the other, so that a positive one is a higher binding energy. Its initial-state part is the change in the depth of the shell's Kohn–Sham level without a hole, and its final-state part is the rest, which is negative where the hole is better screened. Satellites, multiplets and vibrations are left out.", "method": "Plane-wave PAW DFT in VASP 6.6.1, in r²SCAN, RPBE and PBEsol, all on that one structure, with a cutoff of 450 eV, real-space projectors, Gaussian smearing of 0.15 eV, a shifted 3×3 mesh, and the Coulomb kernel cut off across the vacuum. The PAW files are Ti_sv, N_GW, O, H, Ta_pv and C. Each energy is the difference of two self-consistent total energies, with and without the hole (ΔSCF). The hole is spherical and has no spin, and the rest of the core is frozen. The runs have no spin. The electron goes to the Fermi level. Our own classical correction, for a charge and its mirror image with the calculated dipole, takes out the repulsion of the hole's periodic images. Charges are Bader's, from critic2, and count the hole's own. They're only a rough guide to a shift, since a hole makes its atom's basin swell, and the border between two atoms of one element moves easily. So a species' gain of Bader electrons overstates what the hole draws from the slab, most of all where its atom is bonded to the surface. A bond here is a distance within about 0.4 Å of the sum of two covalent radii.", "scale": "The calculation gives only differences, so each functional is made to match one measured line of each element, which no shift depends on: Ta 4f7/2 at 21.6 eV from the Fermi level in tantalum (as given by the X-Ray Data Booklet); N 1s at 405.52 eV in NH3 gas (as given by Jana and Herbert, 2023); C 1s at 290.84 eV in CH4 gas (as given by Wang and Chong, 2025); Ti 2p3/2 at 453.8 eV from the Fermi level in titanium (as given by the X-Ray Data Booklet).", "known_errors": "Our lab check was on faces of metals, clean and with atoms or small molecules. r²SCAN missed 19 measured shifts of the substrate's own top atoms by 0.07 eV on average, or 20% of their mean size (RPBE by 0.06 eV and PBEsol by 0.06 eV), and by 0.1 at most, and had the right sign in 15 of the 15 of 0.2 eV or more. It missed 34 binding energies by 0.20 eV on average, or 0.05% (RPBE by 0.26 eV and PBEsol by 0.27 eV), and by 0.7 at most. In a change of those from one species or surface to another it missed by 0.29 eV, or 23% of the changes' mean size. That met our own marks. It had no case like this one, with such a species on this sort of substrate, so these values' errors may be larger. A transition metal's own line in a compound is less sure: r²SCAN missed 6 measured shifts of Ti, Cr, Fe and Co between gases by 0.45 eV on average, or 18% (HSE06 by 0.30 eV). The scale of Ta and Ti is set in a metallic crystal, and carries over to other materials less well. On such scales r²SCAN's binding energies of gases were off from measurements by -0.1 to +0.1 eV for Sn, -1.2 to -0.3 eV for Ti, -1.1 to -0.3 eV for Cr, +0.3 to +0.4 eV for Fe and +0.2 to +0.9 eV for Co (at most 0.3%), and no other element was tested. A distance between such a line and another element's has that error too, and shifts between like compounds should be surer. On the molecules by which we chose the PAW files, r²SCAN's shifts differed on average from those of all-electron PySCF, whose whole core relaxes, by 0.19 eV for Ta (6%; 3 molecules; 0.07 eV in the final-state part alone), 0.04 eV for N (1%; 8 molecules; 0.02 eV in the final-state part alone), 0.05 eV for C (1%; 10 molecules; 0.03 eV in the final-state part alone) and 0.09 eV for Ti (3%; 3 molecules; 0.10 eV in the final-state part alone). In tests on Al, Cu or Ru, a line moved by 0.02 eV on average and 0.07 at most with the holes twice as far apart, at the same coverage (6 holes, in PBEsol); by 0.01 eV on average and 0.02 at most with a finer k-mesh (6 holes, in PBEsol); by 0.04 eV on average and 0.14 at most with a cutoff of 600 eV and exact projectors (6 holes, in r²SCAN). At the top of a tall species the holes' distance moved one by 0.11 eV. No thicker slab of a metal was tested. No shift of a surface species from a free molecule was checked against measurements, and such a one also has the error of the face's vacuum level. The lines are for this coverage, and include the field of the species in the other cells. In three PBEsol tests outside metals, a quarter of the coverage moved a line by 0.14 to 0.37 eV, or 14 to 27% of the species' change to the vacuum level. A line also depends on its structure: bonds 0.02 Å shorter moved one molecule's Hf 4f by 0.22 eV.", "substrate": {"about": "Its own lines are of a hole in a supercell of 128 atoms of the bulk crystal, at the slab's calculated lattice. The scales' crystals have lattices of their own, so even a pure metal's line can differ a little from the one that sets its scale.", "binding_energy_eV": {"Ti 2p3/2": {"r²SCAN": 454.73, "RPBE": 454.75, "PBEsol": 454.76}, "N 1s": {"r²SCAN": 397.22, "RPBE": 397.22, "PBEsol": 397.43}}, "clean_face's_work_function_eV": {"r²SCAN": 2.43, "RPBE": 2.39, "PBEsol": 2.54}, "work_function_with_the_species_in_r²SCAN_eV": 2.89}, "lines": [{"line": "Ta 4f7/2", "atom": "Ta1", "which_is": "Ta in C8H24N4Ta, bonded to 4 N, and to N of the surface", "atoms_like_it_with_itself": 1, "bond_lengths_ang": {"N": [2.03, 2.03, 2.14, 2.14], "surface N": [1.96]}, "height_over_the_clean_face's_outermost_heavy_atom_ang": 2.2, "binding_energy_eV": {"r²SCAN": 24.93, "RPBE": 24.6, "PBEsol": 24.46}, "shifts": [{"from": "free Ta(NMe2)5's Ta bonded to 5 N", "eV": {"r²SCAN": -2.01, "RPBE": -2.02, "PBEsol": -1.89}, "initial-state_part_in_r²SCAN_eV": -0.18, "final-state_part_in_r²SCAN_eV": -1.83}], "in_r²SCAN": {"bader_charge_without_and_with_the_hole_e": [2.54, 2.17], "species'_gain_of_bader_electrons_with_the_hole": 0.96, "correction_for_the_hole's_images_already_included_eV": -0.01}}, {"line": "N 1s", "atom": "N2", "which_is": "N in C8H24N4Ta, bonded to 2 C and Ta", "atoms_like_it_with_itself": 4, "bond_lengths_ang": {"C": [1.45, 1.46], "Ta": [2.14]}, "hydrogen_bonds": ["accepted from N, 1.88 Å from the H"], "height_over_the_clean_face's_outermost_heavy_atom_ang": 2.7, "doubt": "With a hole in every cell the work function is under 2 eV, so the species probably draws too many electrons. In one such test, putting the holes twice as far apart cut those by 30%, and the line by 0.11 eV.", "binding_energy_eV": {"r²SCAN": 398.34, "RPBE": 398.31, "PBEsol": 398.45}, "shifts": [{"from": "the substrate's own line", "eV": {"r²SCAN": 1.13, "RPBE": 1.09, "PBEsol": 1.02}, "initial-state_part_in_r²SCAN_eV": -0.32, "final-state_part_in_r²SCAN_eV": 1.45}, {"from": "free Ta(NMe2)5's N bonded to 2 C and Ta (the mean of 5 such atoms, at 402.88 eV in r²SCAN, which lie from 402.74 to 403.32)", "eV": {"r²SCAN": -2.11, "RPBE": -2.14, "PBEsol": -2.06}, "initial-state_part_in_r²SCAN_eV": -0.67, "final-state_part_in_r²SCAN_eV": -1.44}], "in_r²SCAN": {"bader_charge_without_and_with_the_hole_e": [-1.24, -1.18], "species'_gain_of_bader_electrons_with_the_hole": 0.5, "range_of_the_like_atoms'_initial-state_shifts_from_this_one_eV": [0.0, 0.34], "correction_for_the_hole's_images_already_included_eV": -0.1}}, {"line": "C 1s", "atom": "C3", "which_is": "C in C8H24N4Ta, bonded to 3 H and N", "atoms_like_it_with_itself": 8, "bond_lengths_ang": {"H": [1.09, 1.1, 1.1], "N": [1.45]}, "height_over_the_clean_face's_outermost_heavy_atom_ang": 3.2, "doubt": "With a hole in every cell the work function is under 2 eV, so the species probably draws too many electrons. In one such test, putting the holes twice as far apart cut those by 30%, and the line by 0.11 eV.", "binding_energy_eV": {"r²SCAN": 286.27, "RPBE": 286.16, "PBEsol": 286.15}, "shifts": [{"from": "free Ta(NMe2)5's C bonded to 3 H and N", "eV": {"r²SCAN": -1.97, "RPBE": -2.04, "PBEsol": -1.96}, "initial-state_part_in_r²SCAN_eV": -0.61, "final-state_part_in_r²SCAN_eV": -1.36}], "in_r²SCAN": {"bader_charge_without_and_with_the_hole_e": [0.34, -0.76], "species'_gain_of_bader_electrons_with_the_hole": 0.5, "range_of_the_like_atoms'_initial-state_shifts_from_this_one_eV": [-0.08, 0.28], "correction_for_the_hole's_images_already_included_eV": -0.07}}, {"line": "N 1s", "atom": "N4", "which_is": "surface N bonded to 3 Ti, and to Ta of the species", "atoms_like_it_with_itself": 1, "bond_lengths_ang": {"Ti": [2.11, 2.15, 2.16], "species Ta": [1.96]}, "height_over_the_clean_face's_outermost_heavy_atom_ang": 0.2, "binding_energy_eV": {"r²SCAN": 396.46, "RPBE": 396.43, "PBEsol": 396.64}, "shifts": [{"from": "the substrate's own line", "eV": {"r²SCAN": -0.76, "RPBE": -0.79, "PBEsol": -0.79}, "initial-state_part_in_r²SCAN_eV": -0.91, "final-state_part_in_r²SCAN_eV": 0.15}], "in_r²SCAN": {"bader_charge_without_and_with_the_hole_e": [-1.59, -1.35], "correction_for_the_hole's_images_already_included_eV": -0.02}}], "agreement_of_the_functionals": {"shifts_whose_sign_they_agree_on": 5, "shifts_whose_sign_they_disagree_on": 0, "their_mean_span": "0.08 eV, or 5% of the shifts' mean size"}, "clean_face's_top_atoms'_binding_energies_in_r²SCAN_eV": ["N bonded to H and 3 Ti, 0.0 Å deep: 396.56", "N bonded to 6 Ti, 2.3 Å deep: 397.12"], "structure": {"about": "In Å, with z along the outward normal. The atoms with lines are numbered, and the rest of the species and the slab's nearest atoms follow.", "cell_ang": [[10.347, 0.0, 0.0], [-5.174, 8.961, 0.0], [0.0, 0.0, 25.0]], "atoms": ["Ta1 0.00 0.00 0.00", "N2 0.12 2.06 0.54", "C3 -1.33 -2.77 0.97", "N4 0.04 0.00 -1.96", "C -0.99 2.95 0.85", "C 1.32 2.78 0.93", "H -1.02 3.19 1.93", "H -1.95 2.50 0.58", "H -0.90 3.91 0.32", "H 2.22 2.21 0.72", "H 1.32 3.02 2.00", "H 1.40 3.74 0.39", "N -0.14 -2.07 0.52", "C 0.98 -2.95 0.81", "H -2.24 -2.21 0.78", "H -1.30 -2.98 2.05", "H -1.42 -3.75 0.47", "H 1.05 -3.18 1.88", "H 1.93 -2.51 0.49", "H 0.87 -3.92 0.29", "C 3.19 -0.04 0.60", "N 1.79 -0.17 0.94", "C 1.68 -0.37 2.37", "H 3.33 0.19 -0.45", "H 3.73 -0.97 0.82", "H 3.68 0.75 1.20", "H 1.84 0.57 2.93", "H 0.70 -0.77 2.65", "H 2.43 -1.09 2.72", "C -1.74 0.34 2.33", "N -1.81 0.16 0.89", "C -3.20 0.05 0.51", "H -0.76 0.72 2.64", "H -2.49 1.07 2.66", "H -1.94 -0.60 2.87", "H -3.71 -0.76 1.06", "H -3.75 0.97 0.75", "H -3.30 -0.14 -0.56", "H 2.58 1.70 -1.22", "H -0.07 -2.73 -1.23", "H 0.07 2.74 -1.22", "H -2.48 -1.75 -1.21", "H 5.19 0.01 -1.20", "H 2.63 -1.56 -1.19", "H -2.51 1.66 -1.19", "Ti -1.66 0.00 -3.19", "H 2.67 4.49 -1.20", "Ti 0.91 -1.48 -3.25", "Ti 0.91 1.49 -3.26", "N -2.53 -1.52 -2.20", "H -2.52 4.48 -1.19", "N 2.64 1.51 -2.21", "N -2.53 1.52 -2.19", "N 5.22 0.01 -2.21", "N 2.65 -1.49 -2.20", "H 0.03 -5.96 -1.18", "H 0.05 5.96 -1.18", "N 0.04 -2.99 -2.22", "Ti 3.49 0.01 -3.27", "N 0.05 3.00 -2.22", "N 2.64 4.48 -2.21", "N -0.81 -1.48 -4.49"]}, "run_times": ["the ground state of a slab in VASP, in PBEsol and then RPBE and then r²SCAN (156 atoms): 3,151 s on 16 vCPUs (Intel Xeon).", "a core hole of a slab in VASP, in PBEsol and then RPBE and then r²SCAN, 4 runs (156 atoms): 3,640 to 4,975 s each on 16 vCPUs (AMD EPYC)."]}